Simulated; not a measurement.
{"material": "amorphous TaYO₄ on GaN", "family": "amorphous insulators on GaN and silicon carbide", "design": {"channel": "GaN", "host": "Y", "guest": "Ta", "share": 0.5, "nitrogen": 0}, "what": "one cell of amorphous TaYO₄", "formula": "Ta16Y16O64", "method": "Quenched from the melt with the learned potential PET-MAD, which also gave the vibrations, and relaxed with its cell in r²SCAN (our DFT code). The gap with vibrations is from one snapshot, so its difference from the gap at rest is noisy. A gap is at Γ. It passes over one filled level for every 20 anions, and up to as many empty ones that are spread over fewer than ten atoms. The optical permittivity is from r²SCAN in VASP.", "check_against_measurements": {"summary": "Barriers for holes were compared with 18 photoemission values from three groups, mostly of simple oxides on GaN. A change of insulator within one group's values was 0.63 eV off, against 1.03 eV for predicting no change, but among the metal oxides alone it was hardly better than predicting no change. Barriers for electrons failed the same check (1.6 eV off, no better than no change), and oxynitrides, the interface's own dipole and the other properties are unchecked.", "properties": {"barrier for holes": {"bar": "missed, with an error in a change of 0.63 eV, where 0.5 was allowed and predicting no change gives 1.03", "least_change_taken_as_resolved": "0.65 eV"}}, "failed": {"barrier for electrons": "an error in a change of 1.63 eV, against a bar of 0.50 and 1.60 for predicting no change"}}, "known_limit": "Against 12 measured cases on GaN and SiC, ten of this method's conduction edges were within about 0.8 eV, as often high as low. MgO's was about 3 eV too low, and that of an oxide of Al and Ti 1.5 eV too high. So a change in the barrier for electrons between insulators was no better than predicting none.", "caveats": ["By our own rule, a cell is partly crystallised if its cations' strongest Bragg peak is over half a perfect crystal's. Glassy ones have 0.15 to 0.4 of it, and some lie between.", "The hybrid's gaps of these glasses can miss those of real films by about 2 eV either way. Silica's is 9.9 eV against a measured 8.9 (Afanas'ev and Stesmans, 2000), and MgO's barriers on GaN are 2.3 eV for holes and 0.1 for electrons, against a measured 1.2 and 2.8 (Supardan and colleagues, 2019)."], "quench_ps": 14.1, "partly_crystallised": false, "density_g_cm3": 6.734, "optical_permittivity_zz": 4.114, "gap_ev": {"r2scan": 4.169, "hse06": 5.121, "dielectric_dependent_pbe0": 5.827, "dielectric_dependent_pbe0_with_vibrations": 5.841}, "cations": {"Ta": {"anions_around": 6.062, "median_bond_angstrom": 1.99}, "Y": {"anions_around": 7.5, "median_bond_angstrom": 2.323}}, "largest_force_left_ev_angstrom": 0.025, "structure_from_learned_potential": {"lattice_angstrom": [[11.042, 0.0, 0.0], [0.0, 11.042, 0.0], [0.0, 0.0, 11.042]], "sites_fractional": [["Y", 0.2409, 0.2411, 0.7705], ["Ta", 0.2692, 0.0311, 0.3205], ["O", 0.6231, 0.5246, 0.8533], ["Ta", 0.0508, 0.3384, 0.5425], ["O", 0.7498, 0.6504, 0.6425], ["O", 0.1095, 0.4649, 0.6275], ["O", 0.4135, 0.3208, 0.2765], ["Ta", 0.7671, 0.1652, 0.5938], ["O", 0.173, 0.4207, 0.8618], ["Y", 0.9589, 0.521, 0.2866], ["O", 0.9365, 0.9294, 0.1545], ["O", 0.04, 0.2244, 0.7304], ["Ta", 0.7712, 0.256, 0.2808], ["O", 0.552, 0.5209, 0.626], ["O", 0.4627, 0.7472, 0.6026], ["O", 0.4293, 0.0795, 0.1981], ["O", 0.8734, 0.3168, 0.5616], ["O", 0.9073, 0.3176, 0.9227], ["O", 0.4282, 0.2641, 0.701], ["O", 0.9714, 0.5359, 0.8542], ["Ta", 0.5977, 0.5703, 0.03], ["O", 0.6286, 0.0621, 0.6172], ["Y", 0.5244, 0.1098, 0.7997], ["O", 0.7961, 0.4166, 0.3322], ["Y", 0.8117, 0.6621, 0.8376], ["O", 0.9738, 0.7184, 0.7089], ["Y", 0.8951, 0.9261, 0.3592], ["O", 0.3523, 0.131, 0.9267], ["O", 0.9816, 0.5498, 0.092], ["O", 0.1761, 0.368, 0.0689], ["Ta", 0.0039, 0.7637, 0.1253], ["Y", 0.0956, 0.0259, 0.5866], ["Y", 0.7298, 0.468, 0.5247], ["Y", 0.4768, 0.261, 0.48], ["O", 0.9179, 0.7636, 0.9791], ["O", 0.6034, 0.0349, 0.9676], ["O", 0.7351, 0.846, 0.8142], ["Y", 0.1394, 0.6126, 0.7649], ["O", 0.3646, 0.5084, 0.7401], ["O", 0.2502, 0.0283, 0.7239], ["O", 0.1934, 0.6236, 0.9702], ["Ta", 0.5299, 0.4083, 0.7631], ["Ta", 0.2964, 0.4892, 0.991], ["Y", 0.2219, 0.9671, 0.9194], ["O", 0.8963, 0.2962, 0.1512], ["O", 0.7184, 0.4381, 0.0457], ["O", 0.689, 0.7033, 0.0133], ["Ta", 0.8946, 0.7196, 0.5604], ["O", 0.5538, 0.5595, 0.1967], ["O", 0.0055, 0.9816, 0.7788], ["O", 0.6452, 0.3224, 0.6493], ["O", 0.7788, 0.8379, 0.5], ["O", 0.3588, 0.4287, 0.4912], ["Y", 0.2973, 0.7316, 0.1247], ["Y", 0.3427, 0.2374, 0.1042], ["O", 0.8696, 0.1189, 0.3], ["O", 0.4183, 0.3779, 0.9336], ["O", 0.5719, 0.4441, 0.4053], ["O", 0.3913, 0.8785, 0.0244], ["O", 0.4701, 0.9275, 0.7453], ["O", 0.1035, 0.012, 0.3683], ["Ta", 0.3906, 0.574, 0.578], ["Y", 0.0081, 0.123, 0.1476], ["Y", 0.6377, 0.8488, 0.6484], ["Y", 0.2016, 0.7513, 0.4123], ["O", 0.8896, 0.0638, 0.5387], ["O", 0.6652, 0.2222, 0.1488], ["O", 0.6811, 0.2151, 0.4289], ["O", 0.257, 0.9086, 0.5238], ["O", 0.8455, 0.1067, 0.9928], ["O", 0.6267, 0.2786, 0.8831], ["O", 0.1299, 0.682, 0.2376], ["O", 0.2047, 0.1287, 0.1906], ["O", 0.3229, 0.5168, 0.1631], ["O", 0.02, 0.82, 0.4847], ["Ta", 0.439, 0.4873, 0.3077], ["Ta", 0.9575, 0.1264, 0.8417], ["Ta", 0.5107, 0.9743, 0.0946], ["O", 0.9097, 0.5742, 0.4776], ["O", 0.3649, 0.1091, 0.4314], ["O", 0.1458, 0.8534, 0.069], ["O", 0.8002, 0.1515, 0.7611], ["O", 0.0921, 0.1278, 0.9581], ["O", 0.6386, 0.8979, 0.1649], ["O", 0.0624, 0.3843, 0.3829], ["Ta", 0.75, 0.2759, 0.0016], ["Ta", 0.333, 0.8569, 0.6704], ["O", 0.2419, 0.7992, 0.8], ["Ta", 0.0262, 0.4335, 0.9759], ["O", 0.1684, 0.2148, 0.5532], ["Y", 0.7726, 0.9079, 0.0034], ["O", 0.4334, 0.6156, 0.9907], ["O", 0.3704, 0.63, 0.3914], ["O", 0.9017, 0.7293, 0.2617], ["O", 0.2457, 0.6774, 0.599], ["O", 0.3111, 0.8689, 0.2814]]}, "structure_after_r2scan": {"lattice_angstrom": [[11.042, 0.41, -0.282], [0.41, 10.496, -0.316], [-0.282, -0.316, 11.397]], "sites_fractional": [["Y", 0.2974, 0.244, 0.8267], ["Ta", 0.2702, 0.0427, 0.3351], ["O", 0.6253, 0.526, 0.8661], ["Ta", 0.0028, 0.3803, 0.492], ["O", 0.7668, 0.6301, 0.6351], ["O", 0.0378, 0.5327, 0.5813], ["O", 0.5091, 0.3245, 0.2488], ["Ta", 0.7772, 0.1521, 0.5775], ["O", 0.2039, 0.4614, 0.8354], ["Y", 0.873, 0.5017, 0.2339], ["O", 0.9465, 0.9272, 0.1701], ["O", 0.0774, 0.2571, 0.8278], ["Ta", 0.6952, 0.2418, 0.2751], ["O", 0.5527, 0.5521, 0.6649], ["O", 0.426, 0.7526, 0.5798], ["O", 0.4162, 0.0853, 0.2377], ["O", 0.8577, 0.3111, 0.5347], ["O", 0.8998, 0.321, 0.9473], ["O", 0.4752, 0.2083, 0.7386], ["O", 0.9777, 0.5384, 0.8293], ["Ta", 0.6003, 0.599, 0.0201], ["O", 0.6448, 0.0492, 0.5908], ["Y", 0.6341, 0.0614, 0.7968], ["O", 0.6971, 0.4237, 0.3174], ["Y", 0.8187, 0.6887, 0.8236], ["O", 0.9664, 0.7457, 0.6943], ["Y", 0.873, 0.8997, 0.3494], ["O", 0.3555, 0.1268, 0.9974], ["O", 0.9893, 0.5173, 0.0757], ["O", 0.2038, 0.3583, 0.0178], ["Ta", 0.0268, 0.749, 0.1177], ["Y", 0.0961, 0.0581, 0.5934], ["Y", 0.6975, 0.4674, 0.5234], ["Y", 0.4832, 0.2167, 0.5426], ["O", 0.9314, 0.7754, 0.9731], ["O", 0.594, 0.9942, 0.9648], ["O", 0.7241, 0.8624, 0.7726], ["Y", 0.1349, 0.631, 0.7381], ["O", 0.3926, 0.409, 0.6552], ["O", 0.2646, 0.0506, 0.7425], ["O", 0.177, 0.6366, 0.0048], ["Ta", 0.5404, 0.3955, 0.7646], ["Ta", 0.3046, 0.5082, 0.9831], ["Y", 0.2209, 0.9629, 0.9543], ["O", 0.8401, 0.2859, 0.1751], ["O", 0.7079, 0.4564, 0.0727], ["O", 0.696, 0.7269, 0.9977], ["Ta", 0.9035, 0.6871, 0.5439], ["O", 0.5493, 0.6183, 0.1891], ["O", 0.0445, 0.0014, 0.7853], ["O", 0.6514, 0.3152, 0.6491], ["O", 0.7755, 0.8059, 0.4818], ["O", 0.4856, 0.4057, 0.4592], ["Y", 0.3187, 0.7307, 0.1632], ["Y", 0.3325, 0.2672, 0.1525], ["O", 0.8191, 0.1054, 0.2995], ["O", 0.4267, 0.3944, 0.8997], ["O", 0.57, 0.6105, 0.4401], ["O", 0.3957, 0.8796, 0.0628], ["O", 0.4918, 0.9336, 0.72], ["O", 0.1033, 0.0241, 0.371], ["Ta", 0.4165, 0.5602, 0.5505], ["Y", 0.0018, 0.1339, 0.2107], ["Y", 0.6246, 0.8051, 0.605], ["Y", 0.2025, 0.7373, 0.4229], ["O", 0.9014, 0.0394, 0.5236], ["O", 0.6397, 0.1864, 0.1148], ["O", 0.6556, 0.2102, 0.4339], ["O", 0.2152, 0.8913, 0.5626], ["O", 0.8184, 0.0986, 0.963], ["O", 0.6454, 0.2802, 0.8816], ["O", 0.1423, 0.6848, 0.2396], ["O", 0.1951, 0.1725, 0.2327], ["O", 0.3553, 0.4885, 0.1485], ["O", 0.0079, 0.7725, 0.4498], ["Ta", 0.5026, 0.5037, 0.3027], ["Ta", 0.9691, 0.1333, 0.871], ["Ta", 0.5032, 0.0033, 0.1001], ["O", 0.8678, 0.5392, 0.434], ["O", 0.331, 0.1084, 0.4766], ["O", 0.1596, 0.863, 0.0957], ["O", 0.8303, 0.1485, 0.7376], ["O", 0.0597, 0.0996, 0.0135], ["O", 0.637, 0.9295, 0.1839], ["O", 0.0144, 0.3583, 0.33], ["Ta", 0.7479, 0.2751, 0.015], ["Ta", 0.3354, 0.882, 0.6895], ["O", 0.2662, 0.7966, 0.8064], ["Ta", 0.0429, 0.4259, 0.9372], ["O", 0.1101, 0.2586, 0.5567], ["Y", 0.7767, 0.9127, 0.0463], ["O", 0.4263, 0.6344, 0.9858], ["O", 0.3551, 0.5877, 0.3678], ["O", 0.8907, 0.7134, 0.216], ["O", 0.2509, 0.611, 0.5799], ["O", 0.3155, 0.865, 0.3204]]}, "run_times": ["r²SCAN and HSE06 on the channel's crystal in our DFT code (4 atoms): 11 s on 16 vCPUs (Intel Xeon).", "melt, quench and vibrations of the glass with PET-MAD, 6 runs (96 atoms): 1,339 to 1,531 s each on 4 vCPUs (AMD EPYC).", "r²SCAN relaxation of the glass in our DFT code, 6 runs (96 atoms): 94 to 526 s each on 16 vCPUs (AMD EPYC, Intel Xeon).", "levels of the glass in our DFT code, once with HSE06 and twice with dielectric-dependent PBE0, 6 runs (96 atoms): 187 to 313 s each on 16 vCPUs (AMD EPYC, Intel Xeon).", "melt and quench of the insulator on the channel with PET-MAD, 10 runs (279 atoms): 1,312 to 1,697 s each on 16 vCPUs (AMD EPYC).", "r²SCAN relaxation of the stack in our DFT code, 10 runs (369 atoms): 405 to 625 s each on 16 vCPUs (AMD EPYC)."]}